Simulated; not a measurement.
{"formula": "Cu3SbS4", "space_group": "Pmn2_1", "property": "band gap", "method": {"name": "HSE06, without phonons or spin–orbit coupling, but for the values that name the coupling", "program": "dft", "known_error": "In our tests on 80 compounds of Cu or Ag, HSE06 missed the measured gap by 0.35 eV on average, and was usually too narrow."}, "notes": ["The change that spin–orbit coupling makes to the gap is from HSE06 made self-consistent with it.", "The remaining notes are on the crystal's structure and ground state.", "A real form can lie above another if it is made at high pressure or temperature. DFT can also misrank two forms, as r²SCAN puts rutile above anatase, and hcp Co above bcc.", "r²SCAN puts Cu's and Ag's filled d levels too high, so such a compound's gap is typically 0.6 to 1.1 eV too narrow, and can close."], "caution": "The crystal's structure or ground state is in some doubt; see the notes after the results.", "values": {"band_gap_eV": 0.48, "gap_type": "direct", "valence_top_at": "Γ", "conduction_bottom_at": "Γ", "least_direct_gap_eV": 0.48, "band_gap_with_spin_orbit_eV": 0.48, "least_direct_gap_with_spin_orbit_eV": 0.48}, "measured": ["Measured on Cu3SbS4 (famatinite, I-42m): band gap 0.74 eV (298 K)."], "structure": {"cell": {"a": 7.551, "b": 6.544, "c": 6.265}, "sites": [["Cu", "2a", 0, 0.1664, 0], ["Cu", "4b", 0.2514, 0.3317, 0.499], ["Sb", "2a", 0, 0.8332, 0.5025], ["S", "2a", 0, 0.1802, 0.6355], ["S", "2a", 0, 0.8324, 0.1144], ["S", "4b", 0.2388, 0.3429, 0.1351]], "relaxed_in": "r²SCAN", "starting_structure": "a calculated one from the Materials Project"}, "ground_state": {"method": "r²SCAN", "program": "dft", "energy_above_hull_meV_per_atom": 21, "band_gap_eV": 0.0, "band_gap_with_spin_orbit_eV": 0.0, "magnetic_order": "none"}, "notes_on_the_results": {"notes": ["The remaining notes are on the crystal's structure and ground state.", "Another structure of this formula, a measured one (COD 9011133) in space group I-42m, lies 7 meV per atom below the crystal."]}, "run_times": {"this_property": ["HSE06 single point with band energies, 6 runs (16 atoms): from 1.9 min (36 k-points, bands at 5 k-points) to 4.3 min (54 k-points, bands at 4 k-points) on 16 vCPUs, summing to 19 min.", "HSE06 single point, 3 runs (16 atoms): from 66 s (3×3×3 k-mesh) to 2.3 min (54 k-points) on 16 vCPUs, summing to 5.3 min.", "HSE06+SOC single point with band energies, 2 runs (16 atoms, 36 k-points): 5.5 min (bands at 1 k-point) and 8.7 min (bands at 5 k-points) on 32 vCPUs (AMD EPYC).", "Together these used 14 vCPU-hours."]}}